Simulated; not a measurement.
{"formula": "MgAlSi", "space_group": "Pnma", "property": "surface energy and work function", "of": {"face": "(1 0 0)", "termination": "Mg, with Al at 0.66 Å beneath it as cut"}, "method": {"name": "r²SCAN on a slab", "program": "dft", "known_error": "In our r²SCAN tests, work functions were 0.2 eV too low on average and up to 0.7 (37 faces of 16 crystals), and five elements' mean surface energies within 21% of measurement; compounds' are untested."}, "notes": ["The surface stress is rough: in our test on one face of a metal, it went from 0.8 to 1.9 N/m with the mesh and the thickness.", "The cut breaks 12.5 Mg–Al (3.10 Å), 12.5 Mg–Si (2.82 Å), 6.3 Al–Al (2.92 Å) and 6.3 Al–Si (2.54 Å) bonds per nm², besides 6.3 Mg–Al (3.26 Å) contacts, for the two new faces together.", "The slab is bare and stoichiometric. A learned potential (PET-OMat) chose its cut and starting positions, from which r²SCAN relaxed it. A reconstruction may have been missed, and no other thickness was tried."], "values": {"surface_energy_J_per_m2": 0.93, "work_function_eV": 3.25, "tensile_surface_stress_averaged_over_directions_N_per_m": 1.5, "outer_atoms_move_out_from_slab_middle_A": {"Mg": -0.2}}, "structure": {"cell": {"a": 6.566, "b": 3.998, "c": 8.003}, "sites": [["Mg", "4c", 0.038, 0.25, 0.1743], ["Al", "4c", 0.1392, 0.25, 0.5674], ["Si", "4c", 0.2586, 0.25, 0.8783]], "relaxed_in": "r²SCAN", "starting_structure": "a calculated one from the Materials Project", "slab": {"atoms": 24, "thickness_A": 13.1, "surface_cell": {"a": 4.0, "b": 8.0, "gamma": 90.0}}}, "ground_state": {"method": "r²SCAN", "program": "dft", "energy_above_hull_meV_per_atom": 77, "magnetic_order": "none"}, "run_times": {"this_property": ["The learned potential PET-OMat, first guess at the structure, which DFT may not use (12 atoms): 12 s on 4 vCPUs (AMD EPYC).", "The learned potential PET-OMat, screening and relaxations of candidate slabs, 3 runs (at most 112 atoms): from 49 s (1 face) to 3.6 min (13 faces) on 16 vCPUs (AMD EPYC), summing to 5.7 min.", "r²SCAN relaxation in a fixed cell, 3 runs (cell with vacuum, 5 steps): from 22 s (24 atoms, 50 k-points) to 34 s (36 atoms, 40 k-points) on 16 vCPUs (AMD EPYC), summing to 86 s.", "r²SCAN single point, 6 runs: from 10 s (12 atoms, 980 k-points) to 50 s (36 atoms, 84 k-points, cell with vacuum) on 16 vCPUs (AMD EPYC), summing to 2.4 min.", "Together these used 2.6 vCPU-hours.", "These runs were for 3 cuts of its faces together."]}}